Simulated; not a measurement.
{"formula": "BaO", "space_group": "Fm-3m", "property": "point defect", "of": {"defect": "interstitial Ba"}, "method": {"name": "r²SCAN supercell at one k-point, searched from several starting structures in PBEsol, relaxed in VASP, given its energies by single points in our DFT code, corrected for its size, and set against HSE06's band edges", "program": "VASP 6.6.1 for the supercells' structures, with our DFT code for their energies, our DFT code for the band edges and the permittivity, and pydefect 0.10.1 for the correction", "known_error": "This sort of defect wasn't checked systematically, but donors' levels deeper than 0.1 eV were 0.4 eV from measured ones on average, and anion vacancies' 0.6 eV; formation energies were 0.5 eV off for Schottky and Frenkel pairs, nearly all in halides, and a like calculation of neutral oxygen vacancies was 0.8 eV off. All those tests but the oxygen vacancies' had VASP's energies for the supercells, and not our DFT code's. The cells weren't relaxed again in our DFT code, which would usually change the energies only slightly."}, "notes": ["Charges from +2 to 0 were calculated, in a supercell of 54 atoms whose images lie 11.8 Å apart. There, at one mean-value k-point, away from Γ, VASP relaxed four defect structures with PBEsol, and then, with r²SCAN, the best at each charge that the defect held. A relaxation stops, often at its first step in the second functional, once it is predicted to gain under 4 meV more in the first or 8 meV in the second, and that gain is counted. One that runs out of steps may have up to 50 meV left. The size correction (after Kumagai and Oba) uses a static permittivity of 59.", "The remaining notes are on the crystal's structure and ground state.", "The gap in r²SCAN is typically 20 to 30% too narrow, by our tests."], "caution": "Some of these results are doubtful; see the notes after them.", "structure": {"cell": {"a": 5.544}, "sites": [["Ba", "4a", 0, 0, 0], ["O", "4b", 0.5, 0.5, 0.5]], "relaxed_in": "r²SCAN", "starting_structure": "a measured one from the Crystallography Open Database"}, "values": {"host_band_gap_eV": 3.32, "stable_charges": [2, 1, 0], "further_charges_may_be_stable": true, "transition_levels": [{"charges": "+2/+1", "above_valence_band_eV": 3.32, "below_conduction_band_eV": 0.01, "kind": "shallow donor"}, {"charges": "+1/0", "above_valence_band_eV": 3.32, "below_conduction_band_eV": 0.0, "kind": "shallow donor"}], "formation_energy_with_fermi_level_at_valence_band_top_eV": {"+2": -1.45, "+1": 1.86, "0": 5.18}, "formation_energy_with_fermi_level_in_mid_gap_eV": 1.87, "growth_for_these_energies": {"favours_the_defect": "most", "chemical_potentials_from_elements_at_0_K_eV": {"Ba": -0.06}, "in_equilibrium_with": ["solid Ba₂O from our own calculations"]}, "opposite_growth": {"chemical_potentials_from_elements_at_0_K_eV": {"Ba": -4.42}, "in_equilibrium_with": ["O₂ gas at 1000 K and 1 bar"], "adds_to_formation_energy_eV": 4.36}}, "ground_state": {"method": "r²SCAN", "program": "our DFT code", "energy_above_hull_meV_per_atom": 0, "magnetic_order": "none"}, "notes_on_the_results": {"notes": ["Aligned by the mean electrostatic potential, HSE06's valence-band top lies 0.71 eV below r²SCAN's, and its conduction-band bottom 0.29 eV above r²SCAN's, whose gap is 2.32 eV with the supercell's settings. Unless it is said below, a deep level stays put while those edges move, so its depth changes by that edge's shift.", "The formation energies and levels are from single points in our DFT code with r²SCAN, at the same k-point, on the structures that VASP relaxed: the perfect cell's and the defect's at a charge of +2. The elements' energies are our DFT code's too, as the chemical potentials are. The structures, the spins, the orbitals that decide which states count and the band masses are VASP's. So are r²SCAN's own gap and band edges above.", "The level (+2/+1) is shallow: no deeper state of its electron was found by a search that began in PBEsol, and a hydrogen-like model with a calculated band mass of 0.47 free-electron masses binds it by under 0.01 eV. The level (+1/0) is shallow: no deeper state of its electron was found by a search that began in PBEsol, and a hydrogen-like model with a calculated band mass of 0.47 free-electron masses binds it by under 0.01 eV.", "At a charge of +2, it has 4 O at 2.46 Å and 1 Ba at 2.99 Å.", "From its element at 0 K, whatever else that would form, it costs 0.06 eV less.", "No run was made at a negative charge, since the search stops where PBEsol shows no level of the defect's own for more electrons, so such a state isn't ruled out.", "O₂ is taken as no richer than at 1000 K and 1 bar, and all else is at 0 K. With the Fermi level less than 0.73 eV above the valence-band top its energy is below zero, so it would form until it had pushed the Fermi level back.", "Only the nearest neighbours are listed, so longer bonds may be left out. HSE06 often makes so wide a gap too narrow, by a few tenths of an eV or, in the widest, by over 2 eV, so levels may lie further from one edge or both than is given, and one just inside the true gap may be missed. The edges' error also passes into the formation energies of charged states, and of those with a shallow or localised carrier."]}, "run_times": {"this_property": ["Our DFT code, r²SCAN single point, 3 runs: from 3 s (2 atoms, 6×6×6 k-mesh) to 17 s (55 atoms, 1 k-point, charged cell) on 4 vCPUs (Intel Xeon), summing to 26 s.", "Our DFT code, HSE06 single point (2 atoms, 6×6×6 k-mesh): 3 s on 16 vCPUs (AMD EPYC).", "Our DFT code, r²SCAN single point with band energies (2 atoms, 432 k-points, bands at 4 k-points): 3 s on 4 vCPUs (Intel Xeon).", "Our DFT code, r²SCAN DFPT Γ-point phonons, permittivity and Born charges with their ground state (2 atoms, 7×7×7 k-mesh, further k-points of its own for the field's response): 7 s on 4 vCPUs (Intel Xeon).", "pydefect, finite-size charge corrections, 4 runs: 2 to 4 s each on 4 vCPUs (AMD EPYC), summing to 10 s.", "Its runs, timed or not, include those on the perfect crystal, and any on an element, but not those behind its hull of competing phases."]}}